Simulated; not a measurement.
{"formula": "Tl2InSbBr6", "space_group": "R3", "property": "effective masses", "method": {"name": "r²SCAN+rVV10 without spin–orbit coupling or phonons, as the bare bands' conductivity masses, averaged over each edge's carriers at 300 K", "program": "The DFT code and BoltzTraP2 26.3.1", "known_error": "Without spin–orbit coupling, masses in compounds of Tl, Pb, Bi, Po or At can be far off, and in our tests on two lead chalcogenides were about four times the measured ones or more."}, "notes": ["A carrier's mass is the harmonic mean over directions.", "The distance to the next band is the least at one k-point, among the states within 0.1 eV of the edge.", "Spin–orbit coupling on its heavy atoms can change the masses markedly.", "Coordinates of k are in the reciprocal axes of the conventional cell.", "The remaining notes are on the crystal's structure and ground state.", "Without spin–orbit coupling, the gap in r²SCAN+rVV10 of a halide of Tl or Pb is typically about 10% too narrow.", "With spin–orbit coupling a gap in r²SCAN+rVV10 is usually too narrow, so it needn't be nearer the real one than the gap without."], "caution": "The crystal's structure or ground state is in some doubt; see the notes after the results.", "structure": {"cell": {"a": 8.378, "c": 16.872}, "sites": [["Tl", "3a", 0, 0, 0], ["Tl", "3a", 0, 0, 0.4676], ["In", "3a", 0, 0, 0.2454], ["Sb", "3a", 0, 0, 0.7245], ["Br", "9b", -0.01, 0.3923, 0.4716], ["Br", "9b", 0.0876, 0.685, 0.294]], "relaxed_in": "r²SCAN+rVV10", "starting_structure": "a calculated one from the Alexandria database"}, "values": {"electron_mass_mₑ": 1.3, "electron_masses_by_direction_mₑ": {"in the ab plane": 1.7, "along c": 0.89}, "electron_density_of_states_mass_mₑ": 4.6, "effective_density_of_conduction_states_at_300_K_per_cm3": 2.4e+20, "conduction_bottom_at": "near k = (0.4, −0.18, 1.43)", "distance_to_the_next_conduction_band_eV": 0.15, "hole_mass_mₑ": 0.76, "hole_masses_by_direction_mₑ": {"in the ab plane": 0.71, "along c": 0.89}, "hole_density_of_states_mass_mₑ": 0.71, "effective_density_of_valence_states_at_300_K_per_cm3": 1.5e+19, "valence_top_at": "Γ", "distance_to_the_next_valence_band_eV": 0.97}, "ground_state": {"method": "r²SCAN+rVV10", "program": "dft", "energy_above_hull_meV_per_atom": 123, "magnetic_order": "none"}, "notes_on_the_results": {"notes": ["The remaining notes are on the crystal's structure and ground state.", "The crystal's relaxation moved far from the starting structure."]}, "run_times": {"this_property": ["r²SCAN+rVV10 single point with band energies, 2 runs (10 atoms, 3×3×3 k-mesh): 17 s (bands at 1 k-point) and 20 s (bands at 30 k-points) on 4 vCPUs (Intel Xeon).", "r²SCAN+rVV10 single point with band energies, 5 runs (10 atoms, 3×3×3 k-mesh): from 11 s (bands at 40 k-points) to 22 s (bands at 320 k-points) on 16 vCPUs (Intel Xeon), summing to 93 s.", "BoltzTraP2, band interpolation and Boltzmann transport (10 atoms, 4 bands, 526 irreducible k-points): 21 s on 4 vCPUs (AMD EPYC).", "Together these used 29 vCPU-minutes."]}}